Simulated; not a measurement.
{"formula": "BiZrNbO6", "space_group": "P-31c", "property": "dielectric response", "method": {"name": "r²SCAN perturbation theory, at 0 K", "program": "dft", "known_error": "In our tests of r²SCAN on salts of Pb or Bi, without spin–orbit coupling, no electronic permittivity under 10 was compared with a measurement."}, "notes": ["The indices and the reflectance, at normal incidence, hold well below the gap and above the vibrations, and the polarisability is by Clausius and Mossotti's relation. A single permittivity is a mean over directions, and the single index and the reflectance follow from the mean electronic permittivity. The principal indices are listed lowest first, and the birefringence is their spread.", "Tensors have x along a and y in the plane of a and b, and a Born tensor is that of the atom at its site's listed position, with a row for each direction of the field.", "The listed frequencies are harmonic, at Γ and transverse, with each degenerate set given once, and a negative one is imaginary. Stability away from Γ wasn't calculated.", "The remaining notes are on the crystal's structure and ground state.", "With spin–orbit coupling a gap in r²SCAN is usually too narrow, so it needn't be nearer the real one than the gap without."], "values": {"static_permittivity": null, "electronic_permittivity": 5.59, "ionic_permittivity": null, "refractive_index": 2.37, "principal_refractive_indices": [2.284, 2.404, 2.404], "birefringence": 0.12, "reflectance_below_the_gap": 0.165, "electronic_polarisability_Å3_per_formula_unit": 17.9, "static_permittivity_tensor": null, "electronic_permittivity_tensor": [[5.78, 0, 0], [0, 5.78, 0], [0, 0, 5.22]], "born_charges_e": [{"site": "Bi", "mean": 5.47, "tensor": [[5.25, -0.37, 0], [0.37, 5.25, 0], [0, 0, 5.92]]}, {"site": "Zr", "mean": 5.38, "tensor": [[6.23, 0, 0], [0, 6.23, 0], [0, 0, 3.68]]}, {"site": "Nb", "mean": 7.32, "tensor": [[8.02, 0, 0], [0, 8.02, 0], [0, 0, 5.93]]}, {"site": "O", "mean": -3.03, "tensor": [[-3.14, -0.44, 0.53], [-0.44, -3.36, -1.7], [0.47, -1.65, -2.59]]}], "infrared_active_frequencies_cm-1": [-49, 39, 71, 102, 159, 167, 243, 318, 344, 395, 416, 429, 462, 497], "permittivity_that_each_adds": null, "other_optical_frequencies_cm-1": [56, 105, 130, 138, 218, 268, 268, 301, 325, 342, 415, 416, 461, 498, 572, 635, 638, 673, 702, 706], "highest_polar_longitudinal_frequency_cm-1": 694}, "structure": {"cell": {"a": 5.42, "c": 9.764}, "sites": [["Bi", "2b", 0, 0, 0], ["Zr", "2c", "1/3", "2/3", 0.25], ["Nb", "2d", "2/3", "1/3", 0.25], ["O", "12i", 0.0141, 0.3699, 0.6389]], "relaxed_in": "r²SCAN", "starting_structure": "a calculated one from the Alexandria database"}, "ground_state": {"method": "r²SCAN", "program": "dft", "energy_above_hull_meV_per_atom": 77, "magnetic_order": "none"}, "notes_on_the_results": {"notes": ["The static permittivity is too unsure to count as a result. A vibration at Γ is imaginary, at 49i cm⁻¹, so in r²SCAN the crystal would distort, unless zero-point motion or heat holds it. The ions' response holds only at a minimum. Moving the atoms along the vibration at 49i cm⁻¹ would lower the space group to P31c. From the electrons and the real vibrations alone, the static permittivity would be 269 in the plane of a and b and 32.3 along c, with a mean of 190. That leaves out a polar vibration that came out imaginary or at zero, so a real crystal's value may be far higher for a field along that vibration's dipole.", "The lowest optical vibration's kinetic energy is 49% Zr, 22% O, 19% Bi and 11% Nb, and the highest one's 100% O.", "The structure's symmetry forbids piezoelectricity.", "The remaining notes are on the crystal's structure and ground state.", "Without spin–orbit coupling, a wide gap in r²SCAN of an oxide of Bi is typically within about 10% of the measured edge of absorption."]}, "run_times": {"this_property": ["r²SCAN DFPT Γ-point phonons, permittivity and Born charges with their ground state (18 atoms, 75 k-points, further k-points of its own for the field's response): 95 s on 16 vCPUs (Intel Xeon)."]}}